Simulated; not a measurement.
{"formula": "TiC", "space_group": "Fm-3m", "property": "relaxed structure and ground state", "method": {"name": "SCAN", "program": "VASP 6.6.1", "in_general": "The crystal is relaxed with density functional theory in VASP, a plane-wave PAW code, using SCAN, a meta-GGA functional, with spin. DFT starts from a learned potential's guess (PET-MAD or PET-OMat) where that lies near the starting structure, and from the starting structure too where the guess goes far. A few collinear magnetic orders are tried wherever a moment survives, and the relaxation keeps the starting symmetry unless such an order lowers it. All this is at 0 K, for perfectly ordered crystals, without zero-point energy, spin–orbit coupling, a Hubbard U or long-range dispersion forces. VASP gives the energies, forces and stresses, and our own optimiser moves the atoms and the cell, with the stress corrected for the finite cutoff."}, "structure": {"cell": {"a": 4.32}, "sites": [["Ti", "4a", 0, 0, 0], ["C", "4b", 0.5, 0.5, 0.5]], "relaxed_in": "SCAN", "starting_structure": "a measured one from the Crystallography Open Database", "before_relaxation": {"space_group": "Fm-3m", "cell": {"a": 4.328}, "sites": [["Ti", "4a", 0, 0, 0], ["C", "4b", 0.5, 0.5, 0.5]]}}, "values": {"volume_Å3_per_atom": 10.08, "density_g_per_cm3": 4.93, "formation_energy_eV_per_atom": -0.973, "band_gap_eV": 0.0, "magnetic_order": "none"}, "measured": ["Measured at an unlisted temperature: a = 4.328 Å (Acta Chemica Scandinavica A 32, 89, 1978; COD 9012564). The relaxed volume is 0.6% smaller."], "notes_on_the_results": {"notes": ["Relaxed TiC: space group Fm-3m, 2 atoms in the primitive cell, 10.08 Å³ per atom, 4.93 g/cm³", "Neighbours: Ti has 6 C at 2.16 Å and 12 Ti at 3.05 Å [TiC₆ octahedron]. C has 6 Ti at 2.16 Å.", "Formation energy: −0.973 eV per atom, from ω-Ti (space group P6/mmm, ferrimagnetic in SCAN, unlike the real metal; SCAN puts this form 27 meV per atom lower than hcp Ti) and graphite (space group P6_3/mmc).", "Magnetism: no moments. No lower state came from starting with parallel spins.", "Band gap (SCAN): none, so it is a metal. Its electrons could fill whole bands, but these overlap the next by at least 1.31 eV. The density of states at the Fermi level, averaged over about 0.1 eV, is 0.13 per eV per atom."]}, "run_times": {"this_calculation": ["VASP, SCAN single point, 3 runs (2 atoms, light settings): from 22 s (2,000 k-points) to 30 s (6×6×6 k-mesh, spin-polarised) on 4 vCPUs, summing to 79 s.", "The learned potential PET-OMat, finite-difference Hessian to precondition DFT's relaxation, 2 runs (2 atoms): 12 s each on 4 vCPUs.", "VASP, SCAN relaxation, 2 runs (2 atoms, 3 steps): 76 s (13×13×13 k-mesh) and 76 s (17×17×17 k-mesh) on 4 vCPUs.", "VASP, SCAN single point with band energies (2 atoms, 13×13×13 k-mesh, bands at 177 k-points): 43 s on 4 vCPUs (Intel Xeon).", "Together these used 20 vCPU-minutes."]}}